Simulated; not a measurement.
{"formula": "YbB6", "space_group": "Pm-3m", "property": "sound speeds, the Debye temperature, and rough estimates of the thermal conductivity", "method": {"name": "Christoffel's equation for sound, starting from the crystal as relaxed in revTPSS", "program": "VASP 6.6.1", "run_in": "revTPSS", "by_quantity": ["Debye temperature, longitudinal speed of sound, transverse speed of sound: revTPSS, from the elastic constants"], "in_general": "The elastic constants, from strained cells in the ground state's own method, give the speeds and the Debye temperature. Cahill's model gives the conductivity of a glass, and Slack's formula a rough one for the crystal, with no scattering calculated and the anharmonicity guessed from Poisson's ratio. In our test on 51 measured crystals, with r²SCAN's elastic constants, Slack's was typically off by a factor of 2.6, either way. The ground state's own program gives the stresses. Our own scripts fit the elastic constants to them, and apply the published formulas."}, "values": {"longitudinal_sound_speed_of_a_polycrystal_in_km/s": 6.84, "shear_sound_speed_of_a_polycrystal_in_km/s": 3.77, "Debye_mean_of_the_sound_speeds_in_km/s": 3.77, "highest_sound_speed_in_any_direction_in_km/s": 8.93, "lowest_sound_speed_in_any_direction_in_km/s": 2.46, "acoustic_impedance_of_a_polycrystal_in_MRayl": 39.4, "Debye_temperature_from_the_elastic_constants_in_K": 525, "least_lattice_thermal_conductivity_at_300_K_by_Cahill's_model_in_W/(m_K)": 1.38, "lattice_thermal_conductivity_at_300_K_by_Slack's_formula_in_W/(m_K)": null}, "structure": {"cell": {"a": 4.094}, "sites": [["Yb", "1a", 0, 0, 0], ["B", "6f", 0.1996, 0.5, 0.5]], "relaxed_in": "revTPSS", "starting_structure": "a calculated one from the Materials Project"}, "notes_on_the_results": {"notes": ["Sound, from the elastic constants by VASP's revTPSS: in a polycrystal 6.84 km/s lengthwise and 3.77 in shear, from a bulk modulus of 161 GPa, a shear modulus of 81.7 GPa and a density of 5.76 g/cm³. Its acoustic impedance is 39.4 MRayl.", "The three waves' speeds in km/s are 8.93, 2.46 and 2.46 along a. Over all directions they range from 2.46 to 8.93.", "Debye temperature: 525 K, from a mean speed of 3.77 km/s, which is over the single crystal's directions and weights the slowest waves most.", "Cahill's model gives 1.38 W/(m K) at 300 K for the conductivity that its lattice would have as a glass, which is roughly the least that it could have.", "In revTPSS it is a metal, whose electrons carry and scatter heat, so Slack's estimate is left out."]}, "run_times": {"this_calculation": ["The learned potential PET-OMat, finite-difference Hessian to precondition DFT's relaxation, 2 runs (7 atoms): 8 s each on 4 vCPUs (Intel Xeon).", "VASP, revTPSS relaxation in a fixed cell for the elastic constants, 2 runs (7 atoms, 17×17×17 k-mesh, 4 steps): 16 to 19 min each on 16 vCPUs (AMD EPYC).", "Together these used 9.3 vCPU-hours."]}}